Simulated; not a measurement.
{"material": "amorphous Si₆₈Zr₁₇Al₁₅ oxide", "family": "silicate glasses and oxynitrides", "design": {"base": "Si", "second": "Al", "second_percent": 15, "third": "Zr", "third_percent": 17, "fourth": null, "fourth_percent": 0, "nitrogen": 0}, "nominal_atomic_percent": {"Al": 5.13, "O": 65.81, "Si": 23.25, "Zr": 5.81}, "method": "One cell of this glass, which learned potentials quenched from the melt and DFT then relaxed. One cell's values scatter about the glass's. Springs kept the hot anions from pairing. So fast a quench leaves more disorder than a real glass has, and the composition may really crystallise or unmix. VASP then calculated the cells in r²SCAN+rVV10 at one k-point, without spin. A cell counts as relaxed if no force is over 0.15 eV/Å. A learned potential proposes how the ions follow a strain or a field, and directions in which it slides are pinned. That can leave one cell's modulus a fifth too high. The moduli are Voigt's averages, an upper bound. Neighbours are counted within 1.32 times the cation's usual distance to its three nearest anions, and their means are over the cations. The mean bond length averages each kind of bond's median. The formation energy is from the elements' crystals and molecules, whose runs had their own cutoff and k-meshes, with no correction. The electrons' responses are plain r²SCAN's. The spectrum is of independent electrons on a finer mesh, with the empty bands raised by HSE06's shift. Tauc's line is fitted where α is 30,000 to 200,000 per cm, and no gap is given where it ends well below the cells' lowest transitions. The index is at 633 nm, from ε∞ in a finite field, with that spectrum's dispersion.", "check_against_measurements": {"summary": "Against measurements on dense films and bulk glasses of oxides and oxynitrides, this method's mean error, and its root-mean-square error in a change, were: density 1% low and 5% (45 cases); Young's modulus 18% low and 21% (29 cases); index 1% high and 3% (34 cases); dielectric constant κ 3% low and 37% (76 cases); Tauc gap 13% low and 23% (31 cases, and 1 with no value). Over amorphous materials of all sorts, they were 1% high and 2% for 50 bond lengths, and 1% high and 13% for 53 coordination numbers. No formation energy or thermal conductivity was compared.", "properties": {"density": {"bar": "met", "least_change_taken_as_resolved": "12%"}, "Young's modulus": {"bar": "missed, with an error in a change of 21% (23% among films), against a bar of 11% and 64% for predicting no change", "least_change_taken_as_resolved": "26%"}, "refractive index": {"bar": "missed, with an error in a change of 4.1% among films, against a bar of 3.5% and 19% for predicting no change", "least_change_taken_as_resolved": "7%"}, "dielectric constant κ": {"bar": "missed, with an error in a change of 37% (45% among films), against a bar of 15% and 90% for predicting no change", "least_change_taken_as_resolved": "57%"}, "Tauc gap": {"bar": "missed, with an error in a change of 23%, against a bar of 9% and 39% for predicting no change", "least_change_taken_as_resolved": "26%"}, "mean bond length": {"bar": "missed, with an error in a change of 2.7% among films, against a bar of 2% and 22% for predicting no change", "least_change_taken_as_resolved": "4%"}, "mean coordination number": {"bar": "missed, with an error in a change of 13% (15% among films), against a bar of 10% and 69% for predicting no change", "least_change_taken_as_resolved": "17%"}}}, "atoms_in_the_cell": {"Al": 4, "O": 66, "Si": 24, "Zr": 6}, "density_g_per_cm3": 2.781, "youngs_modulus_gpa": 64.027, "mean_coordination": 4.294, "mean_bond_length_angstrom": 1.732, "formation_energy_ev_per_atom": -3.088, "static_dielectric_constant": 6.224, "refractive_index": 1.595, "tauc_gap_ev": 5.891, "bulk_modulus_gpa": 40.415, "shear_modulus_gpa": 25.902, "electronic_dielectric_constant": 2.503, "hse06_gap_between_levels_at_gamma_ev": 5.379, "failures": [], "structure_from_the_learned_potential": {"cubic_cell_side_angstrom": 11.306, "positions_angstrom": {"Al": [[5.704, 3.454, 3.068], [9.762, 3.748, 10.322], [1.28, 5.16, 3.609], [0.35, 2.098, 8.172]], "O": [[4.986, 7.744, 9.708], [10.494, 5.134, 7.145], [0.579, 0.05, 0.045], [10.92, 4.981, 11.026], [4.808, 0.484, 0.91], [9.726, 1.515, 4.379], [7.092, 10.056, 5.334], [3.388, 5.758, 8.81], [4.945, 4.498, 4.258], [5.752, 9.263, 7.273], [5.446, 1.801, 3.097], [8.963, 6.383, 1.188], [3.767, 11.037, 3.221], [1.585, 9.865, 6.817], [3.184, 5.094, 6.211], [6.51, 2.401, 0.319], [3.057, 1.769, 4.665], [1.408, 0.762, 8.247], [6.792, 10.194, 10.063], [1.868, 1.144, 2.245], [5.376, 7.871, 4.869], [10.277, 7.432, 6.451], [8.835, 10.548, 3.429], [9.54, 10.604, 10.146], [0.401, 8.774, 4.682], [1.292, 3.668, 4.534], [1.309, 3.251, 7.185], [10.895, 8.758, 0.124], [10.666, 2.647, 9.412], [0.628, 9.789, 9.273], [3.963, 2.839, 11.17], [9.66, 7.084, 3.955], [10.623, 0.65, 2.116], [2.138, 4.636, 0.628], [6.978, 7.075, 6.678], [4.495, 5.509, 11.075], [2.756, 5.906, 3.179], [4.382, 2.4, 7.38], [0.454, 2.668, 0.772], [5.284, 6.634, 2.659], [8.489, 8.196, 9.976], [0.078, 4.904, 2.297], [4.115, 7.38, 7.005], [6.058, 0.333, 7.526], [6.681, 2.788, 8.664], [5.061, 1.064, 9.685], [9.061, 3.273, 0.571], [8.135, 1.422, 2.186], [8.202, 9.946, 7.909], [1.381, 11.106, 4.441], [4.418, 4.259, 1.952], [0.53, 6.098, 4.846], [7.349, 6.028, 4.148], [3.225, 10.2, 8.879], [1.458, 6.758, 7.334], [6.005, 5.364, 8.932], [8.243, 0.693, 6.402], [10.509, 2.0, 6.713], [9.433, 4.476, 4.709], [10.801, 6.905, 9.073], [10.571, 10.784, 5.949], [6.282, 10.665, 2.823], [7.31, 8.416, 3.21], [7.712, 4.509, 7.057], [7.308, 3.872, 2.4], [8.454, 4.63, 9.574]], "Si": [[9.323, 0.72, 3.003], [11.184, 6.558, 7.6], [0.583, 1.129, 1.259], [5.079, 0.354, 2.522], [7.367, 9.943, 3.742], [10.916, 7.412, 4.896], [11.062, 10.151, 10.589], [3.701, 4.307, 0.455], [7.779, 2.71, 1.284], [1.736, 10.508, 8.329], [7.262, 10.735, 6.83], [9.727, 0.844, 5.877], [6.332, 7.256, 3.725], [5.573, 7.855, 6.476], [8.265, 9.747, 9.544], [3.002, 6.24, 7.306], [4.26, 5.474, 3.144], [0.691, 10.138, 5.509], [2.504, 0.648, 3.665], [0.561, 4.281, 0.834], [7.216, 4.333, 8.597], [5.113, 1.683, 11.181], [5.55, 1.714, 8.237], [4.759, 6.145, 9.606]], "Zr": [[9.902, 7.152, 10.836], [8.979, 5.466, 2.839], [5.098, 9.639, 9.139], [11.033, 3.783, 5.739], [3.0, 3.128, 6.117], [8.462, 5.931, 6.011]]}}, "structure_relaxed_by_dft": {"cubic_cell_side_angstrom": 11.251, "positions_angstrom": {"Al": [[5.645, 3.392, 3.099], [9.706, 3.753, 10.277], [1.258, 5.149, 3.593], [0.351, 2.097, 8.131]], "O": [[5.013, 7.747, 9.675], [10.429, 5.139, 7.124], [0.643, 0.062, 0.024], [10.864, 4.98, 10.965], [4.758, 0.435, 0.894], [9.65, 1.49, 4.343], [7.094, 9.963, 5.278], [3.359, 5.787, 8.805], [4.857, 4.432, 4.281], [5.8, 9.252, 7.231], [5.427, 1.738, 3.074], [8.876, 6.337, 1.196], [3.743, 10.926, 3.23], [1.562, 9.797, 6.75], [3.156, 5.144, 6.191], [6.465, 2.363, 0.3], [3.087, 1.764, 4.644], [1.386, 0.747, 8.19], [6.787, 10.234, 10.028], [1.922, 1.171, 2.218], [5.357, 7.798, 4.848], [10.216, 7.441, 6.425], [8.829, 10.444, 3.355], [9.529, 10.602, 10.108], [0.378, 8.736, 4.603], [1.309, 3.65, 4.496], [1.326, 3.241, 7.146], [10.849, 8.742, 0.171], [10.616, 2.645, 9.377], [0.633, 9.707, 9.223], [3.918, 2.81, 11.11], [9.57, 6.995, 3.964], [10.624, 0.645, 2.105], [2.135, 4.653, 0.617], [6.967, 7.036, 6.667], [4.524, 5.473, 11.038], [2.724, 5.905, 3.167], [4.361, 2.421, 7.337], [0.461, 2.674, 0.765], [5.258, 6.56, 2.641], [8.438, 8.201, 9.961], [0.058, 4.89, 2.287], [4.107, 7.418, 7.015], [6.003, 0.322, 7.491], [6.641, 2.766, 8.651], [4.993, 1.033, 9.625], [8.998, 3.322, 0.601], [8.116, 1.37, 2.124], [8.201, 9.914, 7.878], [1.339, 11.098, 4.409], [4.375, 4.203, 1.966], [0.508, 6.059, 4.851], [7.299, 5.931, 4.136], [3.213, 10.138, 8.794], [1.439, 6.793, 7.322], [5.962, 5.35, 8.851], [8.151, 0.689, 6.361], [10.446, 1.996, 6.685], [9.403, 4.411, 4.683], [10.712, 6.911, 9.053], [10.484, 10.723, 5.913], [6.261, 10.548, 2.769], [7.298, 8.315, 3.173], [7.661, 4.451, 6.993], [7.241, 3.81, 2.418], [8.4, 4.621, 9.524]], "Si": [[9.302, 0.684, 2.963], [11.112, 6.573, 7.581], [0.63, 1.135, 1.242], [5.05, 0.29, 2.505], [7.364, 9.846, 3.687], [10.836, 7.381, 4.865], [11.038, 10.111, 10.547], [3.692, 4.284, 0.455], [7.721, 2.678, 1.274], [1.716, 10.438, 8.259], [7.198, 10.632, 6.792], [9.642, 0.846, 5.854], [6.313, 7.174, 3.704], [5.572, 7.83, 6.454], [8.25, 9.751, 9.51], [2.982, 6.277, 7.3], [4.214, 5.428, 3.146], [0.658, 10.095, 5.452], [2.509, 0.647, 3.651], [0.563, 4.284, 0.823], [7.172, 4.31, 8.539], [5.062, 1.647, 11.124], [5.512, 1.704, 8.196], [4.755, 6.148, 9.576]], "Zr": [[9.834, 7.146, 10.825], [8.928, 5.343, 2.803], [5.095, 9.659, 9.109], [11.007, 3.78, 5.726], [3.022, 3.169, 6.054], [8.434, 5.892, 5.977]]}}, "run_times": ["melt and quench on the learned potential PET-MAD-S 1.6 (with VASP's single points, to correct its pressure), 6 runs (97 to 102 atoms): 3,401 to 4,935 s each on 4 vCPUs (AMD EPYC, Intel Xeon).", "r²SCAN+rVV10 relaxation in VASP, 6 runs (97 to 102 atoms): 303 to 1,247 s each on 16 vCPUs (AMD EPYC, Intel Xeon).", "r²SCAN response to a field in VASP, 4 runs (97 to 102 atoms): 1,449 to 2,244 s each on 16 vCPUs (AMD EPYC).", "r²SCAN response to a field in VASP (again, by damped steps, as the Born charges had missed their sum rule), 2 runs (99 to 102 atoms): 2,628 to 2,965 s each on 16 vCPUs (AMD EPYC).", "r²SCAN+rVV10 force constants in VASP, 4 runs (97 to 102 atoms): 487 to 891 s each on 16 vCPUs (AMD EPYC, Intel Xeon).", "r²SCAN+rVV10 elastic constants in VASP, 6 runs (97 to 102 atoms): 747 to 1,205 s each on 16 vCPUs (AMD EPYC).", "HSE06 levels in VASP, 4 runs (97 to 102 atoms): 120 to 283 s each on 16 vCPUs (AMD EPYC, Intel Xeon).", "r²SCAN optical spectrum in VASP, 4 runs (97 to 102 atoms): 416 to 717 s each on 16 vCPUs (AMD EPYC, Intel Xeon)."]}